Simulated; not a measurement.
{"formula": "K3La(BO3)2", "space_group": "Pnnm", "property": "relaxed structure and formation energy", "method": {"name": "r²SCAN", "program": "dft", "known_error": "On oxides and halides in our tests, it missed measured formation enthalpies by 0.07 eV per atom and volumes by 1% on average. Its competing phases and elements may have used any of our builds. Put on one zero, their energies agreed within 0.13 meV per atom in nine of ten, but about one magnetic run in fifty ended in another state."}, "notes": ["A learned potential took the relaxation's first steps, and DFT finished it. No distortion of lower symmetry was looked for, except any that an order of spins or orbitals brings, so the crystal may be unstable against one.", "The hull is built from a list of measured and predicted phases of these elements, in the same method. Most of those were relaxed by a learned potential and then loosely by DFT, which in a few left the potential's cell as it was.", "A label such as K1 counts that element's sites, in the structure's order.", "Our list of phases has no other structure of this formula, so none was compared.", "The gap in r²SCAN is typically 20 to 30% too narrow, by our tests."], "values": {"formation_energy_eV_per_atom": -2.656, "energy_above_hull_meV_per_atom": 0, "cohesive_energy_eV_per_atom": 5.65, "band_gap_eV": 3.62, "gap_is_direct": true, "least_direct_gap_eV": 3.62, "density_g_per_cm3": 3.24, "volume_Å3_per_atom": 15.98, "magnetic_order": "none", "dimensions_of_bonding": 3, "is_polar": false, "nearest_neighbours_Å": {"B–O": 1.38, "La–O": 2.39, "K–O": 2.74}, "neighbours": {"K1": "6 O (4 at 2.74 and 2 at 2.82 Å)", "K2": "9 O (6 at 2.83 to 2.86 and 3 at 3.44 to 3.49 Å) [3 more O at 3.94 to 4.05 Å]", "La": "6 O (2 at 2.39 and 4 at 2.41 Å) [LaO₆ octahedron, angles 86 to 94°]", "B": "3 O at 1.38 Å", "O1": "1 B at 1.38 Å, 1 La at 2.39 Å and 4 K (1 at 2.82, 2 at 2.86 and 1 at 3.49 Å)", "O2": "1 B at 1.38 Å, 1 La at 2.41 Å and 4 K (3 at 2.74 to 2.84 and 1 at 3.44 Å)"}, "shortest_distances_of_other_pairs_Å": {"K–B": 3.23, "K–La": 3.48, "K–K": 3.62}, "lowest_mixture_of_other_formulas": [{"formula": "K2La2O(BO3)2", "space_group": "P2_1/c", "share_of_atoms": 0.542, "formation_energy_eV_per_atom": -2.998, "structure_is_from": "the Materials Project"}, {"formula": "K4B2O5", "space_group": "C2/c", "share_of_atoms": 0.458, "formation_energy_eV_per_atom": -2.24, "structure_is_by_analogy": true}], "energy_above_that_mixture_meV_per_atom": -5}, "structure": {"cell": {"a": 6.964, "b": 9.705, "c": 5.676}, "sites": [["K", "2a", 0, 0, 0], ["K", "4g", 0.2381, 0.3317, 0], ["La", "2d", 0, 0.5, 0.5], ["B", "4g", 0.2423, 0.6648, 0], ["O", "4g", 0.296, 0.8021, 0], ["O", "8h", 0.2147, 0.5962, 0.2109]], "relaxed_in": "r²SCAN", "before_relaxation": {"source": "a guess, made by putting other elements into another crystal's structure, and relaxing or resizing it with learned potentials", "space_group": "Pnnm", "cell": {"a": 6.991, "b": 9.665, "c": 5.673}, "sites": [["K", "2a", 0, 0, 0], ["K", "4g", 0.2438, 0.3323, 0], ["La", "2d", 0, 0.5, 0.5], ["B", "4g", 0.2407, 0.6647, 0], ["O", "4g", 0.2938, 0.8027, 0], ["O", "8h", 0.2137, 0.5959, 0.2113]]}}, "notes_on_the_results": {"notes": ["Through its 6 O, La shares corners with 6 B. Through its 3 O, B shares corners with 3 La. That count leaves out K.", "The formation energy is relative to bcc K, double hcp La, α-rhombohedral B and O₂ molecules.", "The relaxed crystal is itself among the listed phases, one built by analogy with a form of K₃TbB₂O₆.", "No moments survive from a start with parallel spins.", "The band gap is direct, at Γ."]}, "run_times": {"relaxation_and_ground_state": ["The learned potential PET-MAD, first guess at the structure, which DFT may not use (24 atoms): 14 s on 4 vCPUs (Intel Xeon).", "r²SCAN single point, 2 runs (24 atoms): 11 s (24 k-points, spin-polarised) and 14 s (96 k-points) on 4 vCPUs (AMD EPYC).", "r²SCAN relaxation (24 atoms, 24 k-points, 6 steps): 11 s on 16 vCPUs (AMD EPYC).", "r²SCAN single point with band energies (24 atoms, 24 k-points, bands at 54 k-points): 11 s on 16 vCPUs (AMD EPYC).", "r²SCAN single point with band energies (24 atoms, 24 k-points, bands at 4 k-points): 8 s on 4 vCPUs (AMD EPYC).", "Together these used 9.0 vCPU-minutes."]}}